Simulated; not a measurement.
{"formula": "InTaO4", "space_group": "P2/c", "property": "the elastic constants, and the bulk, shear and Young's moduli", "method": {"name": "small strains, starting from the crystal as relaxed in r²SCAN", "program": "VASP 6.6.1", "run_in": "r²SCAN", "as_run": ["VASP strained the relaxed crystal, in r²SCAN."], "in_general": "The cell is strained slightly along each independent direction, its atoms are relaxed, and the elastic constants are read from the stresses, in the ground state's own method and magnetic order. The moduli are Hill's means for a dense polycrystal at 0 K. They say how a perfect crystal gives at first, and nothing of when it yields or breaks. Our DFT code, VASP or ABINIT gives the forces and stresses, and our own scripts fit the constants to them. Outside our DFT code they also relax the atoms, and they correct VASP's stress for its cutoff."}, "notes": ["VASP strained the relaxed crystal, in r²SCAN."], "structure": {"cell": {"a": 4.842, "b": 5.803, "c": 5.172, "beta": 91.32}, "sites": [["In", "2e", 0, 0.1765, 0.25], ["Ta", "2f", 0.5, 0.6725, 0.25], ["O", "4g", 0.2403, 0.1204, 0.5993], ["O", "4g", 0.2856, 0.3969, 0.0636]], "relaxed_in": "r²SCAN", "starting_structure": "a measured one from the Crystallography Open Database"}, "values": {"bulk_modulus_in_GPa": 190, "shear_modulus_in_GPa": 76, "Young's_modulus_in_GPa": 202}, "notes_on_the_results": {"notes": ["Elastic constants in GPa (atoms relaxed under strains of about 1%, x along a and y in the plane of a and b): C₁₁ = 272, C₁₂ = 157, C₁₃ = 156, C₂₂ = 264, C₂₃ = 118, C₃₃ = 314, C₄₄ = 80.1, C₅₅ = 97.2, C₆₆ = 76.5, C₁₅ = 4.6, C₂₅ = −6.6, C₃₅ = 20.9, C₄₆ = −10.4.", "A polycrystal, by Hill's mean: bulk modulus 190 GPa, shear modulus 76.4 GPa, Young's modulus 202 GPa, Poisson's ratio 0.32."]}, "run_times": {"this_calculation": ["The learned potential PET-OMat, finite-difference Hessian to precondition DFT's relaxation, 9 runs (12 atoms): 8 to 11 s each on 4 vCPUs (AMD EPYC), summing to 90 s.", "VASP, r²SCAN relaxation in a fixed cell for the elastic constants, 9 runs (12 atoms, 128 k-points): from 3.4 min (2 steps) to 21 min (6 steps) on 16 vCPUs, summing to 67 min.", "Together these used 18 vCPU-hours."]}}